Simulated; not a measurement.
{"material": "amorphous SiO₂/largely crystalline HfO₂ with an oxide layer of 50% Ca and 50% Ta", "family": "dipole layers between amorphous silica and largely crystalline hafnia", "design": {"dopant": "Ta", "codopant": "Ca", "share": 50}, "added_cations_1e14_per_cm2": {"Ca": 3.63, "Ta": 3.63}, "method": "Learned potentials made this structure. NEP89 quenched the two films, and PET-MAD relaxed them, and then, with every mass set to 25 u, melted the middle of the stack at 5000 K, held it at 3200 K for 4.5 ps, cooled it to 1400 K in 9 ps and then to 100 K, and relaxed it. r²SCAN at 500 eV (PAW, Γ point, dipole correction) then relaxed it for up to 12 steps, towards 0.12 eV/Å. Atoms tagged 0 stayed where the potentials put them, and those tagged 2 moved as one body. The undoped stacks' and crystalline oxides' values were calculated beforehand in the DFT code, with the same PAW files. A threshold shift is the vacuum step of a blank, which is the same stack with a layer of HfO₂, less this stack's.", "check_against_measurements": "This method missed its check: for six elements, differences between mean shifts were 0.32 V off, where 0.25 was allowed and predicting no change gives 0.44. That supports a large change's direction, and not its size. The other quantities are unchecked. No measured shift was compared for Ca.", "limits": "There is no silicon channel, gate metal or fixed charge, and the layer was put at the interface by hand. The potentials have no explicit long-range electrostatics. PET-MAD's energies favour large dipoles more than r²SCAN's do, so it probably exaggerates differences between layers. The slab's free faces can set its gap. The melt's height is fixed by an assumed volume for each oxide, which the added thickness mostly repeats.", "note": "This is one small glass. Its step scatters from glass to glass by 0.6 to 1.2 V, depending on the layer, so only the mean of many is a prediction. A state's shares are as the DFT code divides it among the atoms, and another division would give other shares.", "zero_of_the_shifts": "The blank only adds HfO₂ to HfO₂, which should shift nothing, yet its vacuum step lies 0.26 ± 0.05 V from that of the stack with no layer, for an unknown cause. So the zero of these shifts is unsure by about that much, and those from the blank were mostly more negative than the measured ones.", "threshold_shift_of_all_cells_V": {"mean": -0.554, "standard_error": 0.076, "cells": 128, "mean_from_the_stack_with_no_layer": -0.289}, "r2SCAN": {"vacuum_step_hafnia_less_silica_eV": -0.396, "slab_gap_eV": 3.407, "highest_filled_state_shares": {"O": 0.95, "Si": 0.0, "Hf": 0.04, "Ca": 0.0, "Ta": 0.0}, "lowest_empty_state_shares": {"O": 0.37, "Si": 0.0, "Hf": 0.07, "Ca": 0.01, "Ta": 0.55}, "threshold_shift_V": -0.371, "largest_force_left_eV_per_angstrom": 0.117, "dopants": {"Ca": {"effective_coordination_number": 4.43, "oxygen_bond_angstrom": 2.299, "share_of_its_oxygens_on_Si": 0.45, "share_of_its_oxygens_on_Hf": 0.6}, "Ta": {"effective_coordination_number": 4.83, "oxygen_bond_angstrom": 1.932, "share_of_its_oxygens_on_Si": 0.05, "share_of_its_oxygens_on_Hf": 0.8}}, "Si_O_Si_bridges": 43, "oxygens_on_one_Si": 11, "O_O_bonds": 0}, "structure_from_the_learned_potentials": {"cell_angstrom": [10.5, 10.5, 30.0], "elements": "O Si Si O O Si Si O O Si O O O O O O Si Si O O O O O Si O O O O O Si O O Si Si Si O O O O O Si O Si O O Si O Si O O O O O O Si Si Si O Si O Si O O O O O Si Si Si O O O O O Hf O O O O O Hf O Hf O Hf O O O O Hf O O O O O Hf O Hf Hf O Hf O O Hf Hf O O O O Hf O O Hf O O Hf Hf O Hf Hf O Hf Hf O O O Hf O O O O Hf O Hf O O Hf Hf O O O O O O O Ca O O Ca O O O O Ca O O Ta Ta O O O O Ta Ta Ca O", "tags": "1000100101101101111100110000111110100111001011001001100111001011001001112222122121212212112222211222212112121122122112121111112121122112221111111111111111111111111111", "positions_angstrom": [[1.222, 3.122, 10.984], [0.858, 0.258, 6.853], [0.683, 7.931, 6.505], [0.767, 7.976, 8.135], [5.108, 1.484, 11.907], [5.648, 7.048, 6.759], [1.409, 3.101, 6.918], [6.993, 3.021, 16.351], [6.904, 7.275, 5.707], [0.352, 7.308, 16.066], [10.296, 6.516, 10.372], [8.52, 2.298, 8.38], [5.762, 7.905, 12.076], [8.206, 7.947, 11.284], [2.857, 6.079, 8.224], [1.306, 9.93, 13.027], [0.778, 6.235, 11.594], [3.566, 0.974, 11.731], [10.145, 2.357, 12.91], [1.85, 8.906, 10.466], [10.346, 3.455, 6.66], [1.143, 9.414, 5.971], [10.296, 4.61, 16.845], [9.11, 7.489, 9.97], [4.306, 6.373, 6.103], [8.108, 4.556, 7.159], [7.948, 8.412, 7.792], [8.141, 2.042, 5.907], [4.781, 5.47, 12.764], [7.965, 2.829, 9.805], [7.15, 2.16, 13.175], [2.102, 5.774, 10.844], [4.549, 6.82, 11.994], [8.178, 8.204, 6.171], [6.803, 8.8, 11.322], [1.36, 10.481, 8.375], [1.685, 6.778, 5.977], [3.088, 1.491, 10.27], [6.442, 9.302, 9.817], [0.863, 7.606, 12.439], [8.206, 0.493, 6.461], [6.148, 6.028, 7.908], [6.699, 1.188, 11.986], [6.993, 0.261, 7.555], [10.292, 6.317, 14.907], [2.236, 8.823, 12.093], [1.627, 2.932, 8.505], [8.802, 3.104, 6.984], [9.813, 9.004, 9.756], [5.395, 8.51, 7.489], [6.852, 3.969, 9.41], [7.303, 1.587, 10.552], [4.453, 6.55, 10.344], [9.749, 0.4, 6.975], [2.838, 5.842, 6.63], [2.387, 2.896, 9.901], [10.166, 4.72, 15.173], [8.245, 6.337, 9.206], [6.639, 9.308, 8.224], [1.596, 1.596, 6.285], [10.367, 3.486, 11.764], [2.412, 4.269, 6.345], [2.783, 1.828, 12.894], [3.536, 9.919, 11.937], [9.667, 7.594, 5.981], [8.064, 9.692, 5.466], [3.273, 5.643, 9.744], [0.899, 9.18, 9.226], [7.376, 5.182, 8.476], [9.115, 3.49, 10.732], [7.128, 10.135, 12.215], [3.555, 4.028, 9.836], [4.598, 6.618, 22.723], [4.268, 8.367, 24.534], [3.12, 10.117, 24.108], [7.077, 4.868, 24.488], [0.657, 8.457, 20.842], [9.521, 8.37, 24.531], [7.12, 10.121, 22.528], [1.786, 1.203, 15.803], [0.456, 1.368, 23.001], [9.03, 6.6, 19.763], [5.712, 4.867, 23.009], [0.768, 3.269, 18.703], [3.122, 3.117, 24.105], [1.825, 4.873, 24.484], [5.8, 1.483, 20.894], [7.126, 6.612, 22.526], [4.185, 6.262, 19.186], [6.909, 10.347, 20.302], [4.596, 3.118, 22.715], [4.594, 10.12, 22.723], [9.847, 6.621, 22.718], [1.823, 1.368, 24.474], [9.52, 4.873, 24.534], [1.28, 2.968, 16.744], [9.677, 0.466, 14.44], [8.376, 6.618, 24.111], [5.711, 1.37, 23.013], [9.518, 1.363, 24.529], [8.374, 3.119, 24.116], [7.409, 0.551, 15.609], [1.87, 3.122, 22.522], [4.956, 3.044, 19.992], [9.833, 8.559, 19.187], [7.126, 3.118, 22.53], [3.107, 1.477, 20.079], [9.846, 3.122, 22.726], [7.424, 1.304, 18.753], [8.421, 2.148, 14.726], [9.84, 10.118, 22.713], [7.079, 8.367, 24.48], [1.711, 2.879, 20.435], [1.87, 10.115, 22.521], [1.875, 6.617, 22.521], [8.253, 2.785, 17.906], [10.42, 5.343, 18.829], [4.265, 1.372, 24.534], [2.597, 6.21, 20.541], [3.122, 6.617, 24.109], [4.653, 2.417, 18.095], [1.923, 10.1, 20.412], [3.316, 6.267, 17.282], [0.921, 3.678, 14.875], [8.676, 9.278, 17.615], [0.651, 1.222, 20.889], [0.461, 4.872, 23.007], [3.335, 4.22, 20.44], [1.827, 8.37, 24.478], [5.67, 9.808, 18.723], [9.62, 2.094, 16.612], [8.374, 10.117, 24.11], [7.076, 1.372, 24.489], [1.105, 1.236, 13.882], [5.9, 8.576, 20.877], [4.267, 4.863, 24.528], [0.46, 8.371, 23.003], [5.708, 8.369, 23.009], [6.555, 6.974, 18.826], [3.946, 8.277, 17.523], [2.934, 4.168, 17.02], [6.363, 4.166, 18.569], [1.024, 9.743, 18.644], [0.174, 8.878, 15.657], [3.244, 7.612, 12.545], [5.813, 0.716, 17.076], [3.282, 8.386, 20.303], [0.122, 4.971, 12.408], [4.658, 3.438, 13.214], [5.97, 4.806, 20.891], [4.987, 5.575, 16.393], [8.803, 4.118, 14.639], [4.646, 2.72, 15.292], [9.628, 8.87, 13.039], [0.83, 4.951, 20.767], [8.164, 8.449, 14.75], [4.926, 8.118, 19.249], [5.099, 3.729, 16.718], [10.196, 7.088, 17.543], [1.75, 6.248, 18.754], [8.72, 4.214, 19.278], [8.698, 9.675, 20.241], [8.783, 9.724, 15.826], [7.264, 5.542, 19.722], [2.126, 9.546, 16.727], [1.966, 7.174, 16.112]]}, "structure_after_r2SCAN": {"cell_angstrom": [10.5, 10.5, 30.0], "elements": "O Si Si O O Si Si O O Si O O O O O O Si Si O O O O O Si O O O O O Si O O Si Si Si O O O O O Si O Si O O Si O Si O O O O O O Si Si Si O Si O Si O O O O O Si Si Si O O O O O Hf O O O O O Hf O Hf O Hf O O O O Hf O O O O O Hf O Hf Hf O Hf O O Hf Hf O O O O Hf O O Hf O O Hf Hf O Hf Hf O Hf Hf O O O Hf O O O O Hf O Hf O O Hf Hf O O O O O O O Ca O O Ca O O O O Ca O O Ta Ta O O O O Ta Ta Ca O", "tags": "1000100101101101111100110000111110100111001011001001100111001011001001112222122121212212112222211222212112121122122112121111112121122112221111111111111111111111111111", "positions_angstrom": [[1.284, 3.138, 10.977], [0.858, 0.258, 6.853], [0.683, 7.931, 6.505], [0.767, 7.976, 8.135], [5.22, 1.488, 11.943], [5.648, 7.048, 6.759], [1.409, 3.101, 6.918], [7.183, 2.76, 16.493], [6.904, 7.275, 5.707], [0.7, 7.163, 16.168], [10.28, 6.48, 10.424], [8.52, 2.298, 8.38], [5.761, 7.954, 12.108], [8.182, 7.918, 11.261], [2.857, 6.079, 8.224], [1.372, 10.001, 12.986], [0.788, 6.256, 11.643], [3.664, 1.013, 11.729], [10.269, 2.326, 12.906], [1.869, 8.927, 10.453], [10.346, 3.455, 6.66], [1.143, 9.414, 5.971], [10.621, 4.421, 16.984], [9.12, 7.458, 9.986], [4.306, 6.373, 6.103], [8.108, 4.556, 7.159], [7.948, 8.412, 7.792], [8.141, 2.042, 5.907], [4.799, 5.513, 12.759], [8.016, 2.862, 9.82], [7.297, 2.066, 13.296], [2.111, 5.84, 10.852], [4.548, 6.866, 12.003], [8.178, 8.204, 6.171], [6.811, 8.803, 11.315], [1.36, 10.481, 8.375], [1.685, 6.778, 5.977], [3.191, 1.548, 10.268], [6.438, 9.317, 9.817], [0.857, 7.655, 12.442], [8.206, 0.493, 6.461], [6.148, 6.028, 7.908], [6.812, 1.194, 12.052], [6.993, 0.261, 7.555], [10.657, 6.122, 15.045], [2.264, 8.882, 12.082], [1.627, 2.932, 8.505], [8.802, 3.104, 6.984], [9.826, 8.984, 9.788], [5.395, 8.51, 7.489], [6.852, 3.969, 9.41], [7.412, 1.626, 10.623], [4.452, 6.609, 10.349], [9.749, 0.4, 6.975], [2.838, 5.842, 6.63], [2.432, 2.922, 9.886], [10.408, 4.552, 15.326], [8.272, 6.328, 9.176], [6.639, 9.308, 8.224], [1.596, 1.596, 6.285], [10.437, 3.48, 11.782], [2.412, 4.269, 6.345], [2.912, 1.861, 12.911], [3.595, 9.951, 11.887], [9.667, 7.594, 5.981], [8.064, 9.692, 5.466], [3.274, 5.689, 9.754], [0.899, 9.18, 9.226], [7.376, 5.182, 8.476], [9.181, 3.525, 10.732], [7.222, 10.119, 12.208], [3.573, 4.08, 9.822], [4.95, 6.424, 22.904], [4.62, 8.173, 24.715], [3.471, 9.924, 24.289], [7.429, 4.674, 24.669], [0.975, 8.293, 20.989], [9.873, 8.177, 24.712], [7.471, 9.927, 22.709], [2.005, 1.076, 15.877], [0.808, 1.174, 23.182], [9.367, 6.424, 19.859], [6.064, 4.673, 23.19], [1.118, 3.071, 18.844], [3.474, 2.924, 24.286], [2.176, 4.679, 24.665], [6.136, 1.297, 21.074], [7.477, 6.418, 22.707], [4.504, 6.077, 19.358], [7.238, 10.154, 20.504], [4.947, 2.924, 22.896], [4.946, 9.927, 22.904], [10.199, 6.428, 22.899], [2.175, 1.174, 24.655], [9.872, 4.679, 24.715], [1.543, 2.793, 16.884], [9.89, 0.433, 14.537], [8.727, 6.424, 24.292], [6.062, 1.176, 23.194], [9.87, 1.17, 24.71], [8.726, 2.925, 24.297], [7.648, 0.321, 15.716], [2.222, 2.928, 22.703], [5.222, 2.801, 20.15], [10.165, 8.388, 19.284], [7.478, 2.925, 22.711], [3.484, 1.369, 20.272], [10.198, 2.928, 22.907], [7.719, 1.119, 18.934], [8.534, 2.031, 14.908], [10.192, 9.924, 22.894], [7.431, 8.174, 24.661], [2.025, 2.719, 20.614], [2.222, 9.921, 22.702], [2.226, 6.424, 22.702], [8.476, 2.624, 18.079], [10.742, 5.171, 18.968], [4.616, 1.179, 24.715], [2.921, 6.025, 20.71], [3.474, 6.423, 24.29], [4.949, 2.228, 18.209], [2.24, 9.892, 20.585], [3.632, 6.135, 17.457], [1.108, 3.446, 14.957], [9.013, 9.082, 17.674], [1.023, 1.029, 21.061], [0.813, 4.678, 23.188], [3.657, 4.048, 20.603], [2.179, 8.176, 24.659], [6.006, 9.616, 18.937], [9.807, 1.943, 16.748], [8.726, 9.923, 24.291], [7.428, 1.178, 24.67], [1.25, 1.294, 13.966], [6.241, 8.379, 21.069], [4.619, 4.67, 24.71], [0.812, 8.178, 23.184], [6.06, 8.175, 23.19], [6.875, 6.788, 19.02], [4.261, 8.109, 17.721], [3.2, 4.001, 17.139], [6.705, 3.989, 18.697], [1.388, 9.565, 18.789], [0.52, 8.743, 15.795], [3.253, 7.665, 12.569], [6.16, 0.483, 17.287], [3.616, 8.187, 20.51], [0.198, 4.954, 12.45], [4.757, 3.475, 13.247], [6.301, 4.572, 21.057], [5.288, 5.399, 16.578], [9.001, 3.997, 14.864], [4.848, 2.692, 15.288], [9.661, 9.07, 12.88], [1.155, 4.761, 20.931], [8.545, 8.35, 14.73], [5.258, 7.924, 19.45], [5.298, 3.539, 16.806], [10.555, 6.909, 17.647], [2.071, 6.077, 18.92], [9.059, 4.016, 19.442], [9.032, 9.505, 20.331], [9.116, 9.574, 15.89], [7.57, 5.316, 19.874], [2.461, 9.411, 16.822], [2.315, 7.028, 16.238]]}, "run_times": ["melt and quench of 2 cells with the learned potential PET-MAD, 64 runs (166 atoms): 2,098 to 5,606 s each on 4 vCPUs (AMD EPYC, Intel Xeon).", "r²SCAN relaxation, 128 runs (166 atoms): 123 to 838 s each on 16 vCPUs (AMD EPYC, Intel Xeon).", "HSE06 single point, 4 runs (166 atoms): 647 to 908 s each on 16 vCPUs (AMD EPYC, Intel Xeon)."]}